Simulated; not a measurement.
{"formula": "Ba3Au3Ga", "space_group": "C2/m", "property": "relaxed structure and formation energy", "method": {"name": "r²SCAN", "program": "dft", "known_error": "On alloys and other crystals with few anions or none in our tests, it missed measured formation enthalpies by 0.05 eV per atom and volumes by 1.5% on average. Its competing phases and elements may have used any of our builds. Put on one zero, their energies agreed within 0.13 meV per atom in nine of ten, but about one magnetic run in fifty ended in another state."}, "notes": ["A learned potential took the relaxation's first steps, and DFT finished it. No distortion of lower symmetry was looked for, except any that an order of spins or orbitals brings, so the crystal may be unstable against one.", "The values with spin–orbit coupling rest on a further run, with no atom moved. All the others leave it out.", "The hull is built from a list of measured and predicted phases of these elements, in the same method. Most of those were relaxed by a learned potential and then loosely by DFT, which in a few left the potential's cell as it was.", "In our tests the cohesive energies of 22 transition metals missed by 0.4 eV per atom on average, and a compound carries its elements' errors in proportion.", "The states at the Fermi level are averaged over about 0.1 eV.", "A label such as Ba1 counts that element's sites, in the structure's order.", "The formation energy is relative to bcc Ba, fcc Au and α-Ga.", "Our list of phases has no other structure of this formula, so none was compared."], "values": {"formation_energy_eV_per_atom": -0.72, "energy_above_hull_meV_per_atom": 46, "cohesive_energy_eV_per_atom": 3.47, "band_gap_eV": 0.0, "states_at_fermi_level_per_eV_per_atom": 0.62, "unenhanced_sommerfeld_coefficient_mJ_per_K2_per_mol_of_atoms": 1.45, "density_g_per_cm3": 8.1, "volume_Å3_per_atom": 31.41, "magnetic_order": "none", "formation_energy_with_spin_orbit_eV_per_atom": -0.72, "band_gap_with_spin_orbit_eV": 0.0, "states_at_fermi_level_with_spin_orbit_per_eV_per_atom": 0.64, "dimensions_of_bonding": 3, "is_polar": false, "nearest_neighbours_Å": {"Au–Ga": 2.55, "Au–Au": 3.09, "Ba–Au": 3.41}, "neighbours": {"Ba1": "7 Au at 3.42 to 3.70 Å, 4 Ga (2 at 3.51, 1 at 3.52 and 1 at 3.66 Å) and 1 Ba at 3.86 Å", "Ba2": "7 Au (4 at 3.41, 2 at 3.48 and 1 at 3.52 Å) and 6 Ba at 4.12 to 4.40 Å", "Ba3": "6 Au (3 at 3.43, 2 at 3.46 and 1 at 3.55 Å), 2 Ga at 3.65 Å and 6 Ba at 4.12 to 4.40 Å", "Au1": "3 Ga (2 at 2.55 and 1 at 2.70 Å) and 6 Ba at 3.43 to 3.70 Å", "Au2": "2 Au at 3.09 Å (104° apart) and 7 Ba at 3.41 to 3.52 Å", "Au3": "1 Au at 3.09 Å, 1 Ga at 3.37 Å and 7 Ba at 3.41 to 3.55 Å", "Ga": "4 Au (2 at 2.55, 1 at 2.70 and 1 at 3.37 Å) and 6 Ba at 3.51 to 3.66 Å"}, "shortest_distances_of_other_pairs_Å": {"Ga–Ga": 3.68}, "lowest_mixture_of_other_formulas": [{"formula": "BaAu", "space_group": "Pnma", "share_of_atoms": 0.571, "formation_energy_eV_per_atom": -0.789, "structure_is_from": "the Materials Project"}, {"formula": "BaAuGa", "space_group": "P2_13", "share_of_atoms": 0.429, "formation_energy_eV_per_atom": -0.738, "structure_is_from": "OQMD"}], "energy_above_that_mixture_meV_per_atom": 46}, "structure": {"cell": {"a": 12.293, "b": 4.572, "c": 16.444, "beta": 107.9}, "sites": [["Ba", "4i", 0.0203, 0, 0.3881], ["Ba", "4i", 0.1037, 0, 0.9224], ["Ba", "4i", 0.2305, 0, 0.235], ["Au", "4i", 0.3362, 0, 0.454], ["Au", "4i", 0.3901, 0, 0.9224], ["Au", "4i", 0.4815, 0, 0.7674], ["Ga", "4i", 0.255, 0, 0.5889]], "relaxed_in": "r²SCAN", "before_relaxation": {"source": "a calculated one from the Alexandria database", "space_group": "C2/m", "cell": {"a": 12.404, "b": 4.604, "c": 16.607, "beta": 108.3}, "sites": [["Ba", "4i", 0.0201, 0, 0.3881], ["Ba", "4i", 0.1032, 0, 0.9218], ["Ba", "4i", 0.2332, 0, 0.2346], ["Au", "4i", 0.3397, 0, 0.4541], ["Au", "4i", 0.3893, 0, 0.9226], ["Au", "4i", 0.4755, 0, 0.7642], ["Ga", "4i", 0.259, 0, 0.591]]}}, "notes_on_the_results": {"notes": ["No lower state came from starting with parallel or opposed spins."]}, "run_times": {"relaxation_and_ground_state": ["The learned potential PET-MAD, first guess at the structure, which DFT may not use (14 atoms): 14 s on 4 vCPUs (Intel Xeon).", "r²SCAN single point (14 atoms, 25 k-points, spin-polarised): 35 s on 4 vCPUs (Intel Xeon).", "r²SCAN single point, 11 runs: from 9 s to 38 s (both of those: 14 atoms, 96 k-points, spin-polarised, light settings) on 16 vCPUs, summing to 3.3 min.", "r²SCAN relaxation (14 atoms, 108 k-points, 5 steps): 21 s on 16 vCPUs (AMD EPYC).", "r²SCAN single point with band energies (14 atoms, 120 k-points, bands at 168 k-points): 33 s on 16 vCPUs (Intel Xeon).", "r²SCAN single point with density of states (14 atoms, 54 k-points, 432-point k-mesh for the density of states): 20 s on 16 vCPUs (AMD EPYC).", "r²SCAN+SOC single point with density of states (14 atoms, 54 k-points, 432-point k-mesh for the density of states): 1.8 min on 16 vCPUs (Intel Xeon).", "Together these used 1.8 vCPU-hours."]}}